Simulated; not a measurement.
{"formula": "Cs2BiInCl6", "space_group": "P2_1/c", "property": "Bader charges", "method": {"name": "r²SCAN+rVV10, with Bader's analysis of the density", "program": "our DFT code", "known_error": "In our tests on over 100 crystals, our DFT code's and VASP's mean charges of an element differed by 0.01 e in the median, and by about 0.3 e at most, in perchlorates, where our DFT code's match a calculation with all the electrons."}, "notes": ["A Bader charge is not an oxidation state: in a salt it's usually smaller, and in an alloy it also counts how the atoms share the space.", "Our own script averages the atoms' charges, and gives any maximum of the density on a bond between two like atoms of a non-metal or metalloid to those atoms.", "The values leave out spin–orbit coupling.", "The remaining notes are on the crystal's structure and ground state.", "Without spin–orbit coupling, the gap in r²SCAN+rVV10 of a compound of Pb, Bi or Po can be far wider than the real one, as it is in PbTe and Bi₂Te₃.", "With spin–orbit coupling a gap in r²SCAN+rVV10 is usually too narrow, so it needn't be nearer the real one than the gap without."], "values": {"mean_charges_e": {"Cs": 0.89, "Bi": 1.7, "In": 0.84, "Cl": -0.72}, "mean_basin_volumes_Å3": {"Cs": 39.9, "Bi": 20.3, "In": 27.4, "Cl": 35.5}}, "structure": {"cell": {"a": 7.581, "b": 8.136, "c": 13.52, "beta": 123.65}, "sites": [["Cs", "4e", 0.2705, 0.0631, 0.748], ["Bi", "2a", 0, 0, 0], ["In", "2d", 0.5, 0, 0.5], ["Cl", "4e", 0.1792, 0.0083, 0.2382], ["Cl", "4e", 0.2147, 0.7168, 0.0308], ["Cl", "4e", 0.3268, 0.1837, 0.0315]], "relaxed_in": "r²SCAN+rVV10", "starting_structure": "a calculated one from the Alexandria database"}, "ground_state": {"method": "r²SCAN+rVV10", "program": "our DFT code", "energy_above_hull_meV_per_atom": 96, "magnetic_order": "none"}, "run_times": {"this_property": ["Our DFT code, r²SCAN+rVV10 single point with Bader charges (20 atoms, 60 k-points): 27 s on 16 vCPUs (Intel Xeon)."]}}